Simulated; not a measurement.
{"formula": "Al2PuCl8", "space_group": "C2/c", "property": "a calculation that gave no result", "of": {"calculation": "an absorption spectrum", "settings": {"gap": "HSE06", "wavelength": 589, "thickness": 500}}, "method": {"name": "an absorption spectrum, for the crystal as relaxed in r²SCAN+rVV10", "program": "dft"}, "notes": ["The remaining notes are on the crystal's structure and ground state.", "A partly filled 5f shell has several states in r²SCAN, and a calculation can end in one that is up to 0.1 eV per atom above the lowest, with another gap and another ranking of the magnetic orders.", "The ground state's two gaps alone don't show whether spin–orbit coupling has inverted the bands.", "With moments on an open 5f shell, the gap in r²SCAN+rVV10 was typically one to two thirds of HSE06's in our tests, both without spin–orbit coupling, which may narrow them.", "With spin–orbit coupling a gap in r²SCAN+rVV10 is usually too narrow, unless the bands are inverted, so it needn't be nearer the real one than the gap without.", "r²SCAN+rVV10 can choose the wrong magnetic order, or give one to a crystal that really has none."], "caution": "The crystal's structure or ground state is in some doubt; see the notes after the results.", "structure": {"cell": {"a": 16.096, "b": 9.225, "c": 10.463, "beta": 129.39}, "sites": [["Al", "8f", 0.0965, 0.2667, 0.055], ["Pu", "4e", 0, 0.0364, 0.25], ["Cl", "8f", 0.0649, 0.1705, 0.6005], ["Cl", "8f", 0.1074, 0.4747, -0.012], ["Cl", "8f", 0.1467, 0.2535, 0.3011], ["Cl", "8f", 0.1882, 0.1095, 1.0363]], "relaxed_in": "r²SCAN+rVV10", "starting_structure": "a calculated one from the Alexandria database"}, "ground_state": {"method": "r²SCAN+rVV10", "program": "dft", "energy_above_hull_meV_per_atom": 82, "magnetic_order": "ferromagnetic", "kind_of_order_is_decided_in_this_method": false}, "notes_on_the_results": {"notes": ["The electrons settled in another state when the spectrum was calculated.", "The remaining notes are on the crystal's structure and ground state.", "The ground state's moments on plutonium are the spins alone, without the orbital moments that spin–orbit coupling brings. The real moments on plutonium, and their order, may be quite different, or they may vanish.", "The magnetic order is undecided, since the lowest states are too close to rank with confidence."]}, "run_times": {"this_calculation": ["r²SCAN+rVV10 single point with independent-particle optics (22 atoms, 4×4×4 k-mesh, 1 k-point for the optics, 58 empty bands, spin-polarised): 68 s on 16 vCPUs (AMD EPYC)."]}}